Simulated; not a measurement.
{"formula": "SrI2", "space_group": "Pnma", "property": "electronic permittivity and Born charges", "method": {"name": "HSE06 perturbation theory, with the ions held, on the structure from r²SCAN+rVV10", "program": "dft", "known_error": "In our tests of HSE06 on 19 crystals without moments, the electronic permittivity was typically 2% from the measured one, and at worst 35% too low."}, "notes": ["The indices and the reflectance, at normal incidence, hold well below the gap and above the vibrations, and the polarisability is by Clausius and Mossotti's relation. A single permittivity is a mean over directions, and the single index and the reflectance follow from the mean electronic permittivity. The principal indices are listed lowest first, and the birefringence is their spread.", "Tensors have x along a and y in the plane of a and b, and a Born tensor is that of the atom at its site's listed position, with a row for each direction of the field. An element's sites are numbered in the structure's order.", "The structure's stability wasn't tested in HSE06.", "The values leave out spin–orbit coupling.", "The remaining notes are on the crystal's structure and ground state.", "The gap of a halide in r²SCAN+rVV10 is typically 25 to 35% too narrow, by our tests.", "With spin–orbit coupling a gap in r²SCAN+rVV10 is usually too narrow, so it needn't be nearer the real one than the gap without."], "caution": "Some of these results are doubtful; see the notes after them.", "structure": {"cell": {"a": 12.339, "b": 4.886, "c": 8.42}, "sites": [["Sr", "4c", 0.1712, 0.25, 0.13], ["I", "4c", 0.3808, 0.25, 0.8816], ["I", "4c", 0.3931, 0.25, 0.3726]], "relaxed_in": "r²SCAN+rVV10", "starting_structure": "a measured one from the Crystallography Open Database"}, "values": {"electronic_permittivity": 3.54, "refractive_index": 1.88, "principal_refractive_indices": [1.866, 1.885, 1.896], "birefringence": 0.03, "reflectance_below_the_gap": 0.094, "electronic_polarisability_Å3_per_formula_unit": 13.9, "electronic_permittivity_tensor": [[3.55, 0, 0], [0, 3.48, 0], [0, 0, 3.6]], "born_charges_e": [{"site": "Sr", "mean": 2.4, "tensor": [[2.38, 0, 0.2], [0, 2.37, 0], [0.02, 0, 2.46]]}, {"site": "I1", "mean": -1.18, "tensor": [[-0.95, 0, 0.26], [0, -1.26, 0], [0.24, 0, -1.33]]}, {"site": "I2", "mean": -1.23, "tensor": [[-1.44, 0, -0.13], [0, -1.11, 0], [-0.15, 0, -1.13]]}]}, "measured": ["Measured on SrI2 (Pbca): refractive index 2.05 (at 435 nm, Eu-doped).", "Measured on SrI2 (Pbca): refractive index 2.05 (at 435 nm, Eu-doped scintillator, at emission maximum)."], "ground_state": {"method": "r²SCAN+rVV10", "program": "dft", "energy_above_hull_meV_per_atom": 0, "magnetic_order": "none"}, "notes_on_the_results": {"notes": ["Those differ slightly, which adds to the error of any difference between the runs, and can by itself fail a check.", "The field's k-mesh was a little too coarse. So HSE06's response is corrected by two thirds of the change that r²SCAN shows from that mesh to a converged one, since HSE06's electronic permittivity changed by about that share in our tests. Uncorrected, the mean electronic permittivity is 3.50."]}, "run_times": {"this_property": ["HSE06 single point (12 atoms, 6 k-points): 13 s on 16 vCPUs (AMD EPYC).", "HSE06 DFPT permittivity and Born charges with their ground state (12 atoms, 6 k-points): 11 min on 16 vCPUs (AMD EPYC).", "r²SCAN DFPT permittivity and Born charges with their ground state (12 atoms, 6 k-points): 2.4 min on 4 vCPUs (Intel Xeon).", "r²SCAN DFPT permittivity and Born charges with their ground state (12 atoms, 24 k-points, further k-points of its own for the field's response): 31 s on 16 vCPUs (AMD EPYC).", "Together these used 3.2 vCPU-hours."]}}